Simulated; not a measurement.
{"formula": "LaSbO4", "space_group": "P2_1/c", "property": "large polarons", "method": {"name": "r²SCAN, by Fröhlich's model and Feynman's solution of it, from the band masses, the Born charges and the vibrations at Γ", "program": "our DFT code", "known_error": "In our tests on six simple semiconductors and halides, the electrons' coupling lay within 20% of the value that follows from measurements in five (listed by Devreese, arXiv:cond-mat/0004497) and was half of it in CuCl (whose measured phonon we took from memory), and holes, edges of d or f bands and compounds of Pb, Bi or Po weren't tested."}, "notes": ["Spin–orbit coupling is left out. Where an edge is made of the levels of Sb, other than s levels, it can change that carrier's mass severalfold, and the other values change with the mass.", "Masses are in electron masses, at the polar phonons' energy from each band edge, and α is the Fröhlich coupling. The model leaves out short-range forces, which can trap a carrier whatever its α.", "The remaining notes are on the crystal's structure and ground state.", "The gap in r²SCAN is typically 20 to 30% too narrow, by our tests."], "caution": "Some of these results are doubtful; see the notes after them.", "values": {"electron_frohlich_coupling": 2.41, "electron_polaron_binding_meV": 139, "electron_polaron_mass_m_e": 0.91, "hole_frohlich_coupling": 4.74, "hole_polaron_binding_meV": 282, "hole_polaron_mass_m_e": 9.0, "mean_longitudinal_polar_phonon_meV": 56}, "structure": {"cell": {"a": 5.421, "b": 5.095, "c": 13.672, "beta": 109.52}, "sites": [["La", "4e", 0.1553, 0.1994, 0.1638], ["Sb", "4e", 0.4189, 0.2485, 0.4306], ["O", "4e", 0.0877, 0.1244, 0.333], ["O", "4e", 0.2563, 0.5638, 0.4722], ["O", "4e", 0.3632, 0.0714, 0.5552], ["O", "4e", 0.4948, 0.1045, 0.8136]], "relaxed_in": "r²SCAN", "starting_structure": "a calculated one from the Materials Project"}, "ground_state": {"method": "r²SCAN", "program": "our DFT code", "energy_above_hull_meV_per_atom": 0, "magnetic_order": "none"}, "notes_on_the_results": {"notes": ["ε∞ is 3.75 and ε₀ is 15.3, and 1/ε∞ − 1/ε₀, as a mean over directions, is 0.201. The longitudinal polar modes that screen most lie between 22 and 88 meV. One mean stands for them only roughly.", "Electrons, at Γ: the conductivity mass is 0.56, and α uses ⟨√m⟩² = 0.55. Summed over the polar modes, α is 2.41, and with a mean phonon of 56 meV the length √(ħ/2mω) is 11.2 Å. The polaron is bound by 139 meV, and its mass is 0.91.", "Holes, at Γ: the conductivity mass is 2.4, and α uses ⟨√m⟩² = 2.1. Summed over the polar modes, α is 4.74, and with a mean phonon of 55 meV the length √(ħ/2mω) is 5.8 Å. The polaron is bound by 282 meV, and its mass is 9.0. By direction and band, the masses run from about 1.2 to 4.5 or more, so one mass stands for them only roughly. So heavy a carrier, with so short a length, may really be a small polaron, which this model doesn't describe.", "Each band within 0.12 eV of an edge is calculated out to 0.4 Å⁻¹ from it, and interpolated smoothly between the calculated directions. The conductivity mass is from the carriers' mean squared speed in those bands, by Boltzmann's weights. Their kT is set to two fifths of the phonons' energy, so that a parabolic band's current would be carried at that energy.", "For the coupling and the range of masses, a band is taken as a parabola in each direction, which understates α and the polaron's mass where it flattens further out. Where it doesn't reach the phonons' energy, the parabola is fitted where it comes nearest to that, and is rough. In the coupling, a split-off band counts by its Boltzmann factor at 300 K, or is left out if it's over 0.04 eV away and flat in some direction. A polaron's mass is the conductivity mass times the factor that Feynman's whole solution gives for the ellipsoid that best fits its band.", "The remaining notes are on the crystal's structure and ground state.", "Only estimates put some other structures of this formula higher, so one may still be lower. They rest partly on a stored DFT result in ABINIT's r²SCAN, shifted by a fit to the scale of our DFT code's r²SCAN, and partly on a structure that a learned potential relaxed, and DFT didn't."]}, "run_times": {"this_property": ["Our DFT code, r²SCAN DFPT Γ-point phonons, permittivity and Born charges with their ground state (24 atoms, 32 k-points, further k-points of its own for the field's response): 80 s on 16 vCPUs (AMD EPYC).", "Our DFT code, r²SCAN single point with band energies (24 atoms, 32 k-points, bands at 105 k-points): 21 s on 16 vCPUs (AMD EPYC).", "Our DFT code, r²SCAN single point with band energies, 2 runs (24 atoms, 32 k-points): 11 s (bands at 5 k-points) and 68 s (bands at 169 k-points) on 4 vCPUs.", "Together these used 32 vCPU-minutes."]}}